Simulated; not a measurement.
{"formula": "Pb2Cu2Cl7", "space_group": "C2/m", "property": "electric field gradients and quadrupole couplings", "method": {"name": "r²SCAN+U+rVV10 (U = 3 eV on Cu)", "program": "dft", "known_error": "In our tests on 74 crystals, none a known magnet or with a U, 83 quadrupole couplings lay typically 10% from the measured ones, but small ones can be far off, and in four salts with nearly degenerate d orbitals Fe's Mössbauer splittings were mostly 1.6 to 3 times too large."}, "notes": ["The gradients are for atoms at rest. Vzz is the tensor's principal value of largest size. A coupling is the size of eQVzz/h, for the isotope's tabulated quadrupole moment Q (Stone, IAEA, INDC(NDS)-0833, 2021). A site's number counts its element's sites in the structure's order.", "Spin–orbit coupling is left out, which can move the gradients at and beside Pb. In our tests it moved some heavy elements' by next to nothing, and Bi's in Bi₂Se₃ by over half.", "We haven't compared a gradient at Pb with measurement, so the known error doesn't cover it.", "The gradients are those of the magnetic state, whose order, uneven filling of the orbitals or slight distortion can give a site a gradient or an asymmetry that the structure's symmetry forbids. Where it makes a site's atoms differ, the largest is given. An NQR line leaves out the hyperfine field of that order, which would split it.", "The remaining notes are on the crystal's structure and ground state.", "In our tests on five chlorides and bromides, the gap in r²SCAN with a U was up to 1.5 eV too narrow.", "r²SCAN+U+rVV10 can choose the wrong magnetic order, or give one to a crystal that really has none.", "Where Cu is beyond divalent, the gap and the moments can be false: r²SCAN with a U gave both to LaCuO₃, whose films are paramagnetic metals (Wang et al., arXiv:2504.07369, 2025)."], "caution": "Some of these results are doubtful; see the notes after them.", "structure": {"cell": {"a": 8.942, "b": 10.52, "c": 6.463, "beta": 98.74}, "sites": [["Pb", "4g", 0, 0.2815, 0], ["Cu", "4i", 0.2431, 0, 0.4477], ["Cl", "2c", 0, 0, 0.5], ["Cl", "4i", 0.371, 0, 0.783], ["Cl", "8j", 0.2235, 0.3191, 0.7344]], "relaxed_in": "r²SCAN+U+rVV10 (U = 3 eV on Cu)", "starting_structure": "a calculated one from the Alexandria database"}, "values": {"sites": {"Pb": {"Vzz_1e21_V_per_m2": -8.42, "asymmetry": 0.25}, "Cu": {"Vzz_1e21_V_per_m2": 14.8, "asymmetry": 0.11, "Vzz_axis": "towards a neighbouring Cl", "isotope": "63Cu", "quadrupole_coupling_size_MHz": 78.9, "highest_NQR_line_MHz": 39.5}, "Cl1": {"Vzz_1e21_V_per_m2": 22.6, "asymmetry": 0.06, "isotope": "35Cl", "quadrupole_coupling_size_MHz": 44.7, "highest_NQR_line_MHz": 22.4}, "Cl2": {"Vzz_1e21_V_per_m2": -9.5, "asymmetry": 0.46, "isotope": "35Cl", "quadrupole_coupling_size_MHz": 18.8, "highest_NQR_line_MHz": 9.7}, "Cl3": {"Vzz_1e21_V_per_m2": -8.1, "asymmetry": 0.87, "isotope": "35Cl", "quadrupole_coupling_size_MHz": 16.0, "highest_NQR_line_MHz": 8.95}}}, "ground_state": {"method": "r²SCAN+U+rVV10", "program": "dft", "energy_above_hull_meV_per_atom": 97, "magnetic_order": "antiferromagnetic"}, "notes_on_the_results": {"notes": ["By Löwdin's projections, Cu's d orbitals hold 9.63 electrons, and dxy + dx²−y² − (dxz + dyz)/2 − dz² is +0.30, with z along the axis of Vzz. These counts move charge from anions to cations, so they compare only between sites with like neighbours, and to about 0.03 electron. A positive imbalance makes Vzz more positive, but uneven p orbitals, which aren't counted, often outweigh it.", "Where the asymmetry is near 1, Vzz's sign and axis say little.", "The remaining notes are on the crystal's structure and ground state.", "The electrons with a U may settle in several states, and this is the lowest that a search found in this cell."]}, "run_times": {"this_property": ["r²SCAN+U+rVV10 single point with electric field gradients (22 atoms, 72 k-points, spin-polarised): 36 s on 16 vCPUs (Intel Xeon).", "r²SCAN+U+rVV10 single point (22 atoms, 72 k-points, spin-polarised): 44 s on 16 vCPUs (Intel Xeon).", "Together these used 21 vCPU-minutes."]}}